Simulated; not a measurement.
{"formula": "Bi5O7F", "space_group": "P-1", "property": "electric field gradients and quadrupole couplings", "method": {"name": "r²SCAN+rVV10", "program": "dft", "known_error": "In our tests on 74 crystals, 83 quadrupole couplings of various elements lay typically 10% from the measured ones, and within 25% four times in five, though small ones can be far off."}, "notes": ["The gradients are for atoms at rest. Vzz is the tensor's principal value of largest size. A coupling is the size of eQVzz/h, for the isotope's tabulated quadrupole moment Q (Stone, IAEA, INDC(NDS)-0833, 2021, and for Bi arXiv:2503.19488). A site's number counts its element's sites in the structure's order. The gradients are calculated with harder PAW data than usual, which can change the gradients at elements other than Bi by about a tenth.", "Spin–orbit coupling is left out, which can move the gradients at and beside Bi. In our tests it moved some heavy elements' by next to nothing, and Bi's in Bi₂Se₃ by over half.", "The remaining notes are on the crystal's structure and ground state.", "Without spin–orbit coupling, a wide gap in r²SCAN+rVV10 of an oxide of Bi is typically within about 10% of the measured edge of absorption.", "With spin–orbit coupling a gap in r²SCAN+rVV10 is usually too narrow, so it needn't be nearer the real one than the gap without."], "caution": "Some of these results are doubtful; see the notes after them.", "values": {"sites": {"Bi1": {"Vzz_1e21_V_per_m2": -32.0, "asymmetry": 0.86, "Vzz_axis": "at 27° to its shortest bond (to O)", "isotope": "209Bi", "quadrupole_coupling_size_MHz": 326, "highest_NQR_line_MHz": 51.0}, "Bi2": {"Vzz_1e21_V_per_m2": -58.4, "asymmetry": 0.2, "Vzz_axis": "at 35° to its shortest bond (to O)", "isotope": "209Bi", "quadrupole_coupling_size_MHz": 596, "highest_NQR_line_MHz": 99.0}, "Bi3": {"Vzz_1e21_V_per_m2": -54.6, "asymmetry": 0.22, "Vzz_axis": "at 52° to its shortest bond (to O)", "isotope": "209Bi", "quadrupole_coupling_size_MHz": 557, "highest_NQR_line_MHz": 92.4}, "Bi4": {"Vzz_1e21_V_per_m2": -55.9, "asymmetry": 0.21, "Vzz_axis": "at 54° to its shortest bond (to O)", "isotope": "209Bi", "quadrupole_coupling_size_MHz": 570, "highest_NQR_line_MHz": 94.7}, "Bi5": {"Vzz_1e21_V_per_m2": -48.4, "asymmetry": 0.41, "Vzz_axis": "at 33° to its shortest bond (to O)", "isotope": "209Bi", "quadrupole_coupling_size_MHz": 494, "highest_NQR_line_MHz": 81.2}, "O1": {"Vzz_1e21_V_per_m2": 5.07, "asymmetry": 0.63, "isotope": "17O", "quadrupole_coupling_size_MHz": 3.14, "highest_NQR_line_MHz": 0.883}, "O2": {"Vzz_1e21_V_per_m2": -6.87, "asymmetry": 0.86, "isotope": "17O", "quadrupole_coupling_size_MHz": 4.25, "highest_NQR_line_MHz": 1.15}, "O3": {"Vzz_1e21_V_per_m2": 5.0, "asymmetry": 0.57, "isotope": "17O", "quadrupole_coupling_size_MHz": 3.1, "highest_NQR_line_MHz": 0.879}, "O4": {"Vzz_1e21_V_per_m2": -4.79, "asymmetry": 0.55, "isotope": "17O", "quadrupole_coupling_size_MHz": 2.97, "highest_NQR_line_MHz": 0.845}, "O5": {"Vzz_1e21_V_per_m2": -4.54, "asymmetry": 0.37, "isotope": "17O", "quadrupole_coupling_size_MHz": 2.81, "highest_NQR_line_MHz": 0.822}, "O6": {"Vzz_1e21_V_per_m2": -4.23, "asymmetry": 0.67, "isotope": "17O", "quadrupole_coupling_size_MHz": 2.62, "highest_NQR_line_MHz": 0.731}, "O7": {"Vzz_1e21_V_per_m2": 5.62, "asymmetry": 0.9, "isotope": "17O", "quadrupole_coupling_size_MHz": 3.48, "highest_NQR_line_MHz": 0.935}, "F": {"Vzz_1e21_V_per_m2": -2.81, "asymmetry": 0.58}}}, "structure": {"cell": {"a": 4.218, "b": 8.771, "c": 12.374, "alpha": 75.15, "beta": 87.28, "gamma": 86.99}, "sites": [["Bi", "2i", 0.2188, 0.0691, 0.3578], ["Bi", "2i", 0.2693, 0.6649, 0.5273], ["Bi", "2i", 0.2037, 0.2508, 0.7189], ["Bi", "2i", 0.243, 0.4358, 0.1441], ["Bi", "2i", 0.2326, 0.8646, 0.9212], ["O", "2i", 0.1817, 0.3316, 0.3161], ["O", "2i", 0.1889, 0.0014, 0.748], ["O", "2i", 0.2446, 0.8932, 0.5504], ["O", "2i", 0.2097, 0.2872, 0.5406], ["O", "2i", 0.2289, 0.6165, 0.9056], ["O", "2i", 0.3028, 0.7564, 0.3419], ["O", "2i", 0.2934, 0.1953, 0.1335], ["F", "2i", 0.5387, 0.8685, 0.0971]], "relaxed_in": "r²SCAN+rVV10", "starting_structure": "a calculated one from the Alexandria database"}, "ground_state": {"method": "r²SCAN+rVV10", "program": "dft", "energy_above_hull_meV_per_atom": 47, "magnetic_order": "none"}, "notes_on_the_results": {"notes": ["By Löwdin's projections, Bi2's p orbital along the axis of Vzz holds 0.74 electrons, and the two across it 0.54 each on average; Bi3's p orbital along the axis of Vzz holds 0.76 electrons, and the two across it 0.53 each on average; Bi4's p orbital along the axis of Vzz holds 0.73 electrons, and the two across it 0.55 each on average. These counts move charge from anions to cations, so they compare only between sites with like neighbours, and to about 0.03 electron. In our tests such counts followed large changes of a gradient, but not always those of about 10%.", "Where the asymmetry is near 1, Vzz's sign and axis say little.", "The remaining notes are on the crystal's structure and ground state.", "The crystal's relaxation moved far from the starting structure."]}, "run_times": {"this_property": ["r²SCAN+rVV10 single point with electric field gradients (26 atoms, 108 k-points, 800 eV cutoff): 78 s on 16 vCPUs (AMD EPYC).", "r²SCAN+rVV10 single point (26 atoms, 108 k-points): 30 s on 16 vCPUs (AMD EPYC).", "Together these used 29 vCPU-minutes."]}}